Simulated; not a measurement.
{"formula": "YSi2", "space_group": "P6/mmm", "property": "dilute substitutional solute", "of": {"solute": "Au"}, "method": {"name": "r²SCAN supercell, relaxed in a fixed cell and corrected for its strain", "program": "dft", "known_error": "In pure non-magnetic metals, plain r²SCAN missed 22 measured heats of solution by 0.13 eV on average and up to 0.5, 32 changes of volume by 0.6 Å³ and up to 3.8, with transition metals' the worst, and 18 bindings with a vacancy by 0.07 eV and up to 0.2, and all three heats at saturation were 0.3 to 0.7 eV too high; no compound was checked."}, "notes": ["One atom of Au took the place of one of Si or Y in a supercell of 48 atoms that repeats every 10.7 Å, and the atoms were relaxed in the fixed cell. Each of two unlike sites was calculated.", "No site between the atoms was calculated. Each relaxation kept its starting symmetry, so a lower form with less would have been missed. Zero-point motion and the entropy of vibrations are left out.", "Only the kinds of vacancy beside the solute were calculated, and the host's commonest may be another.", "The remaining notes are on the crystal's structure and ground state.", "A real form can lie above another if it is made at high pressure or temperature. DFT can also misrank two forms, as r²SCAN puts rutile above anatase, and hcp Co above bcc."], "structure": {"cell": {"a": 4.066, "c": 4.002}, "sites": [["Y", "1a", 0, 0, 0], ["Si", "2d", "1/3", "2/3", 0.5]], "relaxed_in": "r²SCAN", "starting_structure": "a calculated one from the Materials Project"}, "values": {"replaces": "Si", "heat_of_solution_from_its_element_eV": -1.86, "chemical_potential_of_the_replaced_atom_for_that_heat_from_its_element_eV": 0.0, "heat_of_solution_at_saturation_eV": -0.64, "change_of_volume_Å3_per_solute_atom": 3.7, "strongest_binding_with_a_neighbouring_vacancy_eV": -0.74, "that_vacancy_is_of": "Si"}, "ground_state": {"method": "r²SCAN", "program": "dft", "energy_above_hull_meV_per_atom": 96, "magnetic_order": "none"}, "notes_on_the_results": {"notes": ["Its heat of solution on Si is −1.86 eV, counted from fcc Au (space group Fm-3m), so dissolving it gives off heat. That is for the growth of the host that favours the solute most, with a chemical potential, counted from the element at 0 K, of 0.00 eV for Si, in equilibrium with solid Y₃Si₅ from our own calculations. It would be 2.35 eV on Y, in the growth that favours each. At saturation the heat on Si is −0.64 eV, with chemical potentials, counted from the elements at 0 K, of −1.21 eV for Au and 0.00 eV for Si, in equilibrium with solid Y₂AuSi₃ from OQMD. That heat depends on how stable solid Y₂AuSi₃ really is, for which only a predicted structure was used. With little or no cost even then, it may dissolve far beyond the dilute limit, or form a compound that isn't listed. The host lies 96 meV per atom above its competing phases, which set the chemical potentials. Its own atoms' are on average that much higher, and one element's may be several times that, which would shift the heats.", "Relaxing moves the nearest atoms: 3 Si by 0.05 Å outwards on average. By the cell's stress and the host's bulk modulus, each atom of Au would swell the crystal by 3.7 Å³, or 19% of a mean atom's volume. No moment was put on the solute.", "Its binding energy with a vacancy of Si at 2.35 Å is −0.74 eV, so they repel. There the Au, which is on Si, moves 0.11 Å towards the empty site. That is counted from the solute and the vacancy in cells of their own, with every cell corrected for its strain.", "The remaining notes are on the crystal's structure and ground state.", "Another structure of this formula, one from the Materials Project in space group I4_1/amd, lies 17 meV per atom below the crystal."]}, "run_times": {"this_property": ["Choice of a supercell: 3 s on 16 vCPUs (AMD EPYC).", "r²SCAN single point, 3 runs (3 atoms, 3,072 k-points): 8 to 15 s each on 4 vCPUs (AMD EPYC), summing to 38 s.", "r²SCAN single point, 5 runs (192 k-points): from 53 s to 2.9 min (both of those: 48 atoms) on 16 vCPUs (AMD EPYC), summing to 9.5 min.", "r²SCAN relaxation in a fixed cell, 8 runs (16 k-points): from 17 s to 26 s (both of those: 48 atoms, 5 steps) on 16 vCPUs (AMD EPYC), summing to 3.0 min.", "Together these used 3.4 vCPU-hours.", "Its runs, timed or not, include those on the perfect crystal, but not any shared ones behind its elements' energies and its competing phases."]}}